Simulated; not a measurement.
{"film": "Mo", "face": "Mo(111)", "precursor": "MoOCl4", "co_reactants": ["Si2H6"], "about": "A calculated cycle of thermal atomic layer deposition (ALD), in growth on one face of the film itself, so it says nothing of nucleation on another material. Its values are calculated, and use a measurement only where they say so. The precursor and the process may never have been tried, and volatility wasn't calculated. * marks an adsorbed species, (g) a gas and (s) a solid. Formulas show which atoms are joined, and no multiple bonds.", "caveat": "In rev-vdW-DF2's tests of this slab with Cl, CO and an adatom, a finer k-mesh than the energies' moved an energy of adsorption by up to 0.03 eV (1.5%), a wider cell (where the site was the same) by 0.010 eV (0.6%), and more held layers by 0.06 eV (3.7%), where the percentages are of those energies' mean size.", "series": ["Thermal ALD on Mo(111) with Si2H6, in which the metal's precursor changes", "Thermal ALD on Mo(111) from MoOCl4, in which the co-reactant changes", "Thermal ALD from MoOCl4 and Si2H6, in which the film or its face changes"], "conditions": "MoOCl4 at 10 Pa for 2 s, then Si2H6 at 100 Pa for 10 s, each followed by 5 s in vacuum.", "method": {"slab": "The slab was cut from the crystal at rev-vdW-DF2's lattice (a = 3.149 Å), and is 9.7 Å thick, with its lowest 50% of atoms held. In rev-vdW-DF2 its surface energy is 8% above that of the lowest face that was tried, (110).", "dft": "Plane-wave PAW DFT in our DFT code. Each adsorbed fragment and each step was calculated alone on a slab about 11 to 14 Å wide. Learned potentials proposed poses and paths, and rev-vdW-DF2 gave the structures and the adsorbates' harmonic vibrations. r²SCAN+rVV10, optB88-vdW and RPBE are single points on those. optB88-vdW is close kin to rev-vdW-DF2, so their agreement shows little. RPBE has no dispersion, and can leave a molecule unbound on those structures, which acts as a false barrier to its landing, so its kinetics means little for bulky precursors.", "network": "The steps were listed by rule: the loss of each ligand, the scissions of small fragments, chosen transfers of H and of ligands, and the ways to volatile products. A step outside that list may be faster. A metal complex or silane that any of our cycles doses is taken only in the pose in which it lands, even where a step makes it on the face. Some have a form that is lower by 0.2 to about 2 eV, so such a step can be far too slow.", "rates": "Harmonic transition-state theory, on the adsorbates' own modes less a saddle's lowest, with those under 50 cm⁻¹ raised to that, and ideal gases with their full entropy. There's no tunnelling, and equivalent paths count once. Diffusion and a molecule's landing in its adsorbed state are assumed to have no barrier. An atom joins or leaves a solid, with no barrier, as a bare adatom. On a flat face a lone one usually lies well above the solid, so the last ligand may leave more easily at a real step or island. A metal atom can also do so with one of the face's O, as at a kink, and in a further run with one halogen. Either can give etching, which may or may not be real. Where DFT's layers of a compound film's own elements, or of Al or Zn, gather into islands, atoms also pass straight between those and the solids, which can speed etching as well as growth, though a step's values are a lone adatom's. Other atoms first have to leave theirs.", "simulation": "Our own mean-field rate equations, with 15 sites a nm² and nothing fitted to measurements, ran from the clean face for up to 100 cycles. Residues can go on building up for thousands, so even a growth that isn't marked as still changing may later fall, or stop. By-products never return, one with a metal, Si or B but no C or H leaves no faster than its vapour pressure in that functional allows (where it isn't also a reactant, and the calculated solids and 100 Pa of O2 can make it up; RPBE's is often many powers of ten above the others', and can give false etching), and the face keeps its structure. In a cycle, residues stay on top and block the face, and a solid that their chemical potentials favour is only noted. The precursor was also run by itself, on the steps that all its cycles on this face share, and once more with its metal's carbides, nitrides, oxides and phosphides free to grow and one atomic layer of the film within reach. Any carbon of its own can also become graphite, with no barrier, in a third such run, and in no other. In those three its own O, and its N except on a nitride, are crowded as its other fragments are. No other solid has a surface of its own, so the model can miss the growth of an oxide that ends a real window. The cycles ended sooner only where they repeated exactly, or were very slow to integrate. Any others are marked as still changing if their deposit varied by over 5% plus 0.005 atoms a nm² in the last 30, unless they swing. A swing's mean can depend on the time steps. Si or B that nothing takes up stays adsorbed, so its dose limits itself by assumption. Bare foreign adatoms that are under 1e-20 a site name no solid, unless the face also holds islands of them, or bare carbon chains.", "crowding": "A fragment's binding weakens as in DFT's layers of it, or of one with the same two or more atoms other than H, and steeply beyond the densest, which a small cell can make too sharp for a large ligand. Any other, and NH3, is raised by the layer's spreading pressure times its van der Waals footprint, and if it's volatile by at most its binding. Any attraction in DFT's layers is left out, unless single atoms gather into islands. A gas with a calculated vapour pressure counts as volatile above 1e-4 Pa, a sharp switch that can itself start or stop the growth. Only this cycle's own layers lend their curves, so another cycle on this face may crowd the same fragment differently. A molecule that may lie on top of the layer takes almost no room, so one that evaporates slowly can pile up past a layer. A metal complex's saddle is raised as its reactants are, and any other by the mean of its two sides. There are no hydrogen bonds between unlike species, so NH3 and H2O are hindered too much. In 5678 of our rev-vdW-DF2 calculations of a fragment or a saddle in a layer of another, made after this rule was chosen, the mean rise was 0.52 eV, and 0.80 eV by this rule, whose mean error was 0.50 eV (77% of the rises' mean size). 40% of those layers were of O, CO, Cl or F, and 75% on pure metals. A full layer can jam, since a step's products need their whole size in it, which can give a false lack of growth. Growth can be very sensitive to those sizes: making one residue 7% smaller cut one cycle's a hundredfold, and giving fragments that differ only in H their own sizes, in place of one, moved some onsets by over 200 K, in several functionals alike. The model also assumes that H crowds only H, that bare metal atoms crowd only each other, that a co-reactant's own O, N, halogen, Si, B, Al or Zn species crowd only each other (but for O beside a halide or oxide precursor), and that all the rest crowd each other. In DFT's layers those groups do crowd each other. The assumption stands in for a real layer's defects and for reactions on top of it, so the groups' amounts can add up to more than a real face holds. One further run has a single group. MoO and MoOH take MoO2's curve, scaled by their footprints."}, "checks_against_measurements": ["This model missed our pass mark against published processes (70% of each outcome right, and temperatures within 50 K, better than guessing their median and 75% in order). So did an earlier version, whose cases guided its changes. It ran at its own doses, on flat faces, and is fitted to no case, but wasn't built blind to any. Growth counted, self-limited or not, at any temperature that the paper tried, unless one foreign solid stayed favoured. The figures are rev-vdW-DF2's. Its new cases are too few for a pass. Of 6 processes that grew the metal, it grew it in 3, but all of those are just old cases with one more dose. In 6 that grew an oxide or a nitride, it grew no metal, but nothing else either. For 7 precursors, its temperatures of decomposition were a mean 219 K from the published ones (42% of the absolute temperature; +162 K with its sign), or 120 K (23%; +40 K) if their carbon can become graphite, against 85 K for guessing their median. Many of the published ones are only upper bounds, and one is disputed. On the old cases, which are no test of the changes, it grew the metal in 19 of the 24 that did (RPBE in 4, and rev-vdW-DF2 in 2 if every adsorbate crowds every other), and wrongly in 3 of the 11 that didn't. It was off by 78 K (16%; +58 K) in 18 lowest reported temperatures of growth, against 47 K for guessing, and by 267 K (50%; +255 K) in 8 of decomposition, or 126 K (24%; +37 K) with graphite, against 86 K. Temperatures outside 50 to 650 °C count as those ends, and without graphite 9 of the 15 precursors didn't decompose below 650 °C. Most of the processes that grew the metal burn the ligands of Ru, Rh or Ir, and none confirms the model's growth from a chloride, or of a silicide or an aluminide.", "The model also missed our pass mark on published processes for Co, Cu, Ni, Pt, W and four nitrides, with no silicide or aluminide among them. They were listed beforehand, but the model was then changed after runs on closely related cycles, and a few weren't calculated. In rev-vdW-DF2 it grew the metal in 13 of 15 that did (7 if every adsorbate crowds every other, and 4 in RPBE), though two of those were only a Cu precursor's own decomposition. The count stayed at 13 until more of nitrogen's steps were added, which made it 14, but that came after these results had been seen, so the gain is no test. It grew the metal in just 2 of 12 more that had been set aside as poorer tests. It grew a conducting nitride in 2 of 10 that did, and only from 450 °C. Of 28 that gave an oxide, another nitride or nothing, it wrongly grew the conductor in 11 (4 with that crowding), and nothing in 14. With O₂ or O₃ as the only co-reactant, all 12 processes of Co, Cu, Ni and W really gave oxides, but it gave the metal in 7. It was off by a mean 122 K (23% of the absolute temperature; +89 K with its sign) in 11 lowest reported temperatures of growth, most of all on the nitrides, against 79 K for guessing their median. In 11 temperatures of decomposition, many only bounds and none on Cu or Ni, it was off by 264 K (51%; +264 K), or 135 K (26%; +84 K) with graphite, against 66 K. Those figures count as 650 °C the 2 that didn't grow below that, and the 7 that didn't decompose (1 with graphite).", "Against the tabulated enthalpies of 26 whole reactions of 12 precursors (halides, carbonyls and RuO₄), for each molecule of precursor, the mean absolute error was 1.57 eV (47% of the mean size) in rev-vdW-DF2, 1.59 (47%) in r²SCAN+rVV10, 1.94 (57%) in optB88-vdW and 1.76 (52%) in RPBE. Every one was too far uphill in every method, so the methods' spread doesn't show this error. VASP repeated three of them in all but RPBE, and was a further 0.05 to 0.36 eV uphill (2% to 13% of the error). In rev-vdW-DF2, 93 differences between them of over 0.3 eV (5.1 on average) were 15% off, and 95% had the right sign. So rev-vdW-DF2 missed our pass mark (0.5 eV and 15%). For 3 that burn two precursors' ligands, the mean absolute error was 5.53 eV (8.9% of the mean size) in rev-vdW-DF2, 4.46 (7.1%) in r²SCAN+rVV10, 5.67 (9.1%) in optB88-vdW and 4.88 (7.8%) in RPBE. So rev-vdW-DF2 missed our pass mark (the same).", "Against 15 barriers of small molecules on Ru, Rh, Ir and NiAl, derived from measurements (three are those of functionals that match molecular beams, one of them RPBE), the mean absolute error was 0.41 eV (46% of the mean size) in rev-vdW-DF2, 0.50 (55%) in r²SCAN+rVV10, 0.35 (39%) in optB88-vdW and 0.16 (18%) in RPBE. On average rev-vdW-DF2 put the 7 from the gas 0.56 eV (77%) too low, the 5 splittings on the surface 0.29 eV (31%) too low and the 3 recombinations 0.28 eV (22%) too high. In rev-vdW-DF2, 29 differences between them of over 0.2 eV (0.87 on average) were 58% off, and 86% had the right sign. So rev-vdW-DF2 missed our pass mark (0.2 eV and 25%, with differences under 50% off and 85% right in sign). RPBE met it. Trends between faces are barely tested. No measured case had a halogen, a precursor or a large ligand, or was on Mo or a silicide.", "Against 9 binding energies of H, O and small molecules on Ru, Rh and Ir, derived from measurements, the mean absolute error was 0.33 eV (29% of the mean size) in rev-vdW-DF2, 0.49 (43%) in r²SCAN+rVV10, 0.33 (29%) in optB88-vdW and 0.29 (25%) in RPBE. In rev-vdW-DF2, all of them were too strong. RPBE's error is mostly that of NH₃ and two alkanes, which it binds too weakly or not at all. In rev-vdW-DF2, 7 differences between them of over 0.2 eV (0.61 on average) were 25% off, and 100% had the right sign. So rev-vdW-DF2 missed our pass mark (0.2 eV and 25%, with differences under 50% off and 85% right in sign). Trends between faces are barely tested. No measured case had a halogen, a precursor or a large ligand, or was on Mo or a compound."], "this_network": {"fragments": 48, "steps": {"with a saddle": 45, "with no saddle on their lowest proposed path": 7, "with an estimated top": 11, "dropped, since a fragment of theirs falls apart by itself": 9, "left out for want of a value": 1}, "layers": 10, "left_out": ["Mo(OH)Cl4* + H* → MoCl4* + H2O*"]}, "how_steps_are_given": "Each functional's list is the reaction energy and the barrier (electronic, in eV), and log10 of the rate constant per second at 200, 300 and 400 °C. All are for the bare face, and count from reactants that lie apart, so crowding changes them. A rate is the constant times each reactant's coverage, and a landing's is for one site at its dose's pressure. The bonds and the prefactor are rev-vdW-DF2's, and the prefactor goes with the electronic barrier at 300 °C. The lists of fastest steps rank only scissions, chosen transfers and desorption, and not additions or most other reverse steps, which may be faster.", "cycle": {"simulation": "rev-vdW-DF2's at 225 °C", "outcome": "self-limited growth, with solid MoSi2 favoured", "its last cycle's balance for each Mo atom, to two figures, without traces but with side reactions, which an endless supply of gas can make huge": "17 MoOCl4(g) + 4 Si2H6(g) → Mo(s) + 7.3 MoCl4(g) + 8.3 MoO2Cl2(g) + 0.32 SiCl4(g) + 0.81 SiHCl3(g) + 7 SiCl2(g) + 10 H2(g) + 3 HCl(g)", "doubt": "For its gases to leave at 225 °C, the model's crowding has to weaken their binding: MoO2Cl2's by at least 4.2 eV, MoCl4's by at least 3.7 eV, SiCl2's by at least 1.6 eV, HCl's by at least 1.1 eV and SiCl4's by at least 5.7 eV. On a real face they may stay, or react in another way.", "route": "One closed route along that cycle's net flows, for one unit of Mo. Others run beside it, so its net reaction needn't be the balance.", "net": {"reaction": "2 MoOCl4(g) + 3/2 Si2H6(g) → Mo(s) + MoO2Cl2(g) + 3 SiCl2(g) + 9/2 H2(g)", "electronic energy, and free energy at 200, 300 and 400 °C with each gas at 1 bar, in eV": {"rev-vdW-DF2": [0.32, -3.15, -3.81, -4.47], "r²SCAN+rVV10": [1.13, -2.35, -3.01, -3.66], "optB88-vdW": [0.52, -2.96, -3.62, -4.27], "RPBE": [0.19, -3.29, -3.94, -4.6]}, "agreement": "The functionals agree on the sign at 300 °C, where they differ by up to 0.93 eV, or 26% of its mean size.", "by_other_methods": {"about": "Enthalpy at 298 K, partly from measurement. The gases and the solid's free atoms are in each method, in Gaussians, with rev-vdW-DF2's vibrations. The atoms condense by their elements' measured enthalpies of sublimation (CRC Handbook, 2000), and a compound forms from its elements in rev-vdW-DF2. It has no spin–orbit coupling, whose lowering of a heavy atom would put deposition further downhill. No rate or simulation uses it. Against the tabulated enthalpies of 12 reductions of gaseous halides and oxides by H₂, the mean absolute error was 0.46 eV (20% of the mean size) in ωB97M-V, 0.55 (23%) in ωB97M(2) and 0.35 (15%) in CCSD(T). So ωB97M-V missed our pass mark (0.5 eV and 15%). On the 26 reactions by which the slabs' methods were checked, the mean absolute error was 0.72 eV (21% of the mean size) in ωB97M-V, 0.85 (25%) in ωB97M(2) and 0.32 (9.4%) in CCSD(T). On the 3 that burn ligands, the mean absolute error was 1.68 eV (2.7% of the mean size) in ωB97M-V, 1.68 (2.7%) in ωB97M(2) and 0.32 (2.1%) in CCSD(T) (on the 1 that gave a value). No scored case had Rh or Ir.", "enthalpy_at_25_°C_eV": {"CCSD(T)": -1.4, "ωB97M-V": -2.06, "ωB97M(2)": -1.01}}}, "doses": [{"dose": "MoOCl4", "sum": "2 MoOCl4(g) + 3 Cl* + 3 Si* → MoO2Cl2(g) + MoCl3* + 3 SiCl2(g)", "steps": [{"step": "MoOCl4(g) → MoOCl* + 3 Cl*", "times": "2", "note": "No minimum was found for MoOCl4*, whose pieces stand for it.", "rev-vdW-DF2": [-9.1, 0.0, 3.7, 3.7, 3.6], "r²SCAN+rVV10": [-10.07, 0.0, 3.7, 3.7, 3.6], "optB88-vdW": [-9.05, 0.0, 3.7, 3.7, 3.6], "RPBE": [-7.23, 0.0, 3.7, 3.7, 3.6]}, {"step": "MoOCl* + Cl* → MoOCl2*", "times": "2", "rev-vdW-DF2": [0.14, 0.41, 7.7, 8.5, 9.0], "r²SCAN+rVV10": [0.17, 0.49, 6.9, 7.8, 8.5], "optB88-vdW": [0.15, 0.43, 7.5, 8.3, 8.9], "RPBE": [0.1, 0.35, 8.4, 9.0, 9.5], "bonds_at_the_saddle": "Mo–Cl 2.92 Å", "log10_prefactor": 12.1}, {"step": "MoOCl2* → MoCl2* + O*", "rev-vdW-DF2": [0.01, 0.66, 6.3, 7.6, 8.4], "r²SCAN+rVV10": [0.04, 0.78, 5.0, 6.5, 7.5], "optB88-vdW": [0.02, 0.62, 6.8, 8.0, 8.8], "RPBE": [0.08, 0.35, 9.6, 10.3, 10.7], "bonds_at_the_saddle": "Mo–O 3.52 Å", "log10_prefactor": 13.4}, {"step": "MoOCl2* + O* → MoO2Cl2*", "rev-vdW-DF2": [0.16, 0.72, 5.1, 6.4, 7.3], "r²SCAN+rVV10": [0.16, 0.8, 4.3, 5.7, 6.8], "optB88-vdW": [0.18, 0.69, 5.4, 6.7, 7.6], "RPBE": [0.22, 0.6, 6.4, 7.5, 8.3], "bonds_at_the_saddle": "Mo–O 2.74 Å", "log10_prefactor": 12.8}, {"step": "MoO2Cl2* → MoO2Cl2(g)", "rev-vdW-DF2": [6.17, 6.17, -46.4, -35.1, -27.2], "r²SCAN+rVV10": [6.83, 6.83, -53.4, -40.9, -32.1], "optB88-vdW": [6.05, 6.05, -45.2, -34.1, -26.3], "RPBE": [4.25, 4.25, -26.0, -18.3, -12.8], "log10_prefactor": 19.1}, {"step": "MoCl2* + Cl* → MoCl3*", "rev-vdW-DF2": [0.18, 0.43, 7.7, 8.5, 9.1], "r²SCAN+rVV10": [0.24, 0.51, 6.8, 7.8, 8.4], "optB88-vdW": [0.18, 0.4, 8.1, 8.8, 9.3], "RPBE": [0.14, 0.32, 8.9, 9.5, 9.9], "bonds_at_the_saddle": "Mo–Cl 3.53 Å", "log10_prefactor": 12.3}, {"step": "Cl* + Si* → SiCl*", "times": "3", "note": "Its lowest proposed path had no saddle. Any further barrier is the height of a pose on that path over the lowest one.", "rev-vdW-DF2": [1.3, 1.3, -0.5, 2.0, 3.8], "r²SCAN+rVV10": [1.49, 1.49, -2.4, 0.4, 2.4], "optB88-vdW": [1.3, 1.3, -0.5, 2.1, 3.8], "RPBE": [1.08, 1.08, 1.9, 4.0, 5.5], "log10_prefactor": 13.5}, {"step": "SiCl* + Cl* → SiCl2*", "times": "3", "note": "In DFT further bonds parted beyond its top.", "rev-vdW-DF2": [1.22, 1.29, -1.7, 0.7, 2.4], "r²SCAN+rVV10": [1.48, 1.59, -4.9, -1.9, 0.2], "optB88-vdW": [1.12, 1.19, -0.6, 1.6, 3.2], "RPBE": [1.3, 1.38, -2.7, -0.1, 1.7], "bonds_at_the_saddle": "Cl–Si 2.75 Å", "log10_prefactor": 12.1}, {"step": "SiCl2* → SiCl2(g)", "times": "3", "rev-vdW-DF2": [3.43, 3.43, -18.8, -12.6, -8.3], "r²SCAN+rVV10": [3.86, 3.86, -23.4, -16.4, -11.6], "optB88-vdW": [3.4, 3.4, -18.6, -12.4, -8.2], "RPBE": [2.62, 2.62, -10.2, -5.5, -2.3], "log10_prefactor": 17.5}]}, {"dose": "Si2H6", "sum": "MoCl3* + 3/2 Si2H6(g) → Mo(s) + 9/2 H2(g) + 3 Cl* + 3 Si*", "steps": [{"step": "MoCl3* → MoCl2* + Cl*", "rev-vdW-DF2": [-0.18, 0.25, 10.2, 10.7, 11.0], "r²SCAN+rVV10": [-0.24, 0.28, 9.9, 10.4, 10.7], "optB88-vdW": [-0.18, 0.21, 10.5, 10.9, 11.2], "RPBE": [-0.14, 0.18, 10.9, 11.3, 11.5], "bonds_at_the_saddle": "Mo–Cl 3.53 Å", "log10_prefactor": 12.8}, {"step": "Si2H6(g) → Si2H6*", "times": "3/2", "rev-vdW-DF2": [-2.02, 0.0, 5.0, 5.0, 4.9], "r²SCAN+rVV10": [-2.3, 0.0, 5.0, 5.0, 4.9], "optB88-vdW": [-1.88, 0.0, 5.0, 5.0, 4.9], "RPBE": [-1.05, 0.0, 5.0, 5.0, 4.9]}, {"step": "MoCl2* → MoCl* + Cl*", "rev-vdW-DF2": [-0.03, 0.23, 10.2, 10.7, 11.0], "r²SCAN+rVV10": [-0.07, 0.24, 10.1, 10.6, 10.9], "optB88-vdW": [-0.03, 0.24, 10.2, 10.6, 10.9], "RPBE": [0.03, 0.34, 9.1, 9.7, 10.2], "bonds_at_the_saddle": "Mo–Cl 3.09 Å", "log10_prefactor": 12.7}, {"step": "Si2H6* → SiH2SiH2* + 2 H*, with no saddle by assumption", "times": "3/2", "note": "Many starts of Si2H6* fell apart as they relaxed on the learned potential PET-MAD, so the simulation lets it split and rejoin with no saddle, beside any path that has one. DFT didn't test that.", "reaction_energy_eV": {"rev-vdW-DF2": -2.38, "r²SCAN+rVV10": -2.67, "optB88-vdW": -2.3, "RPBE": -2.38}}, {"step": "SiH2SiH2* → 2 SiH2*", "times": "3/2", "rev-vdW-DF2": [-1.34, 0.66, 6.9, 8.0, 8.8], "r²SCAN+rVV10": [-1.62, 0.75, 5.9, 7.2, 8.1], "optB88-vdW": [-1.13, 0.64, 7.1, 8.2, 9.0], "RPBE": [-1.25, 0.7, 6.5, 7.7, 8.6], "bonds_at_the_saddle": "Si–Si 3.24 Å", "log10_prefactor": 13.8}, {"step": "MoCl* → Mo* + Cl*", "rev-vdW-DF2": [0.15, 0.39, 8.5, 9.2, 9.7], "r²SCAN+rVV10": [0.15, 0.41, 8.2, 9.0, 9.5], "optB88-vdW": [0.14, 0.39, 8.5, 9.2, 9.7], "RPBE": [0.24, 0.52, 7.1, 8.1, 8.7], "bonds_at_the_saddle": "Mo–Cl 3.20 Å", "log10_prefactor": 12.6}, {"step": "SiH2* → SiH* + H*", "times": "3", "rev-vdW-DF2": [-0.32, 0.11, 12.2, 12.4, 12.5], "r²SCAN+rVV10": [-0.37, 0.09, 12.3, 12.5, 12.6], "optB88-vdW": [-0.32, 0.12, 12.0, 12.2, 12.4], "RPBE": [-0.33, 0.11, 12.1, 12.3, 12.5], "bonds_at_the_saddle": "Si–H 1.82 Å", "log10_prefactor": 13.3}, {"step": "SiH* → Si* + H*", "times": "3", "rev-vdW-DF2": [-0.44, 0.15, 11.8, 12.1, 12.2], "r²SCAN+rVV10": [-0.5, 0.15, 11.8, 12.1, 12.2], "optB88-vdW": [-0.44, 0.16, 11.7, 12.0, 12.2], "RPBE": [-0.44, 0.16, 11.7, 12.0, 12.2], "bonds_at_the_saddle": "Si–H 1.81 Å", "log10_prefactor": 13.4}, {"step": "2 H* → H2*", "times": "9/2", "rev-vdW-DF2": [0.9, 1.0, 2.9, 4.7, 6.0], "r²SCAN+rVV10": [1.05, 1.12, 1.6, 3.7, 5.1], "optB88-vdW": [0.91, 1.03, 2.6, 4.5, 5.8], "RPBE": [0.9, 1.0, 2.9, 4.7, 6.0], "bonds_at_the_saddle": "H–H 1.21 Å", "log10_prefactor": 13.5}, {"step": "H2* → H2(g)", "times": "9/2", "rev-vdW-DF2": [0.22, 0.22, 12.4, 12.7, 12.9], "r²SCAN+rVV10": [0.3, 0.3, 11.6, 12.0, 12.3], "optB88-vdW": [0.19, 0.19, 12.8, 13.0, 13.1], "RPBE": [0.03, 0.03, 13.0, 13.1, 13.1], "log10_prefactor": 14.7}, {"step": "Mo* → Mo(s)", "reaction_energy_eV": {"rev-vdW-DF2": -0.21, "r²SCAN+rVV10": -0.24, "optB88-vdW": -0.19, "RPBE": -0.17}}]}]}, "competing_reactions": {"fastest_steps_of_each_reactant_and_ligand": {"Si2H6*": [{"step": "Si2H6* → SiH2SiH2* + 2 H*, with no saddle by assumption", "values": "as above"}, {"step": "Si2H6* → SiH3SiH2* + H*", "rev-vdW-DF2": [-1.57, 0.04, 12.7, 12.8, 12.8], "r²SCAN+rVV10": [-1.79, 0.06, 12.5, 12.6, 12.7], "optB88-vdW": [-1.45, 0.04, 12.8, 12.8, 12.9], "RPBE": [-1.62, 0.06, 12.5, 12.6, 12.7], "bonds_at_the_saddle": "Si–H 2.26 Å", "log10_prefactor": 13.2}, {"step": "Si2H6* → 2 SiH3*", "rev-vdW-DF2": [-3.29, 0.02, 12.5, 12.5, 12.5], "r²SCAN+rVV10": [-3.78, 0.0, 12.8, 12.7, 12.7], "optB88-vdW": [-2.99, 0.07, 12.0, 12.1, 12.2], "RPBE": [-3.19, 0.04, 12.3, 12.3, 12.4], "bonds_at_the_saddle": "Si–Si 2.40 Å", "log10_prefactor": 12.7}, {"step": "Si2H6* → Si2H6(g)", "rev-vdW-DF2": [2.02, 2.02, -4.8, -1.0, 1.7], "r²SCAN+rVV10": [2.3, 2.3, -7.7, -3.4, -0.4], "optB88-vdW": [1.88, 1.88, -3.2, 0.3, 2.7], "RPBE": [1.05, 1.05, 5.6, 7.6, 8.9], "log10_prefactor": 16.8}]}, "the_precursor_alone": {"about": "One dose and purge of the precursor on the clean face at 400 °C, in rev-vdW-DF2's simulation.", "gases_given_off_less_taken_up_per_nm2": {"MoOCl4(g)": -40, "MoCl4(g)": 26, "MoO2Cl2(g)": 18, "MoOCl3(g)": 3.3, "Cl2(g)": 0.011}, "left_on_each_nm2": {"Cl*": 2.2, "MoCl3*": 2.2, "Mo*": 0.97}, "doubt": "For its gases to leave at 400 °C, the model's crowding has to weaken their binding: MoCl4's by at least 3.0 eV, MoO2Cl2's by at least 3.5 eV and MoOCl3's by at least 4.7 eV. On a real face they may stay, or react in another way.", "one_of_its_routes": "1/4 Mo(s) + MoOCl4(g) → 3/4 MoCl4(g) + 1/2 MoO2Cl2(g)", "steps": [{"step": "MoOCl4(g) → MoOCl* + 3 Cl*", "values": "as above"}, {"step": "MoOCl* + Cl* → MoOCl2*", "values": "as above"}, {"step": "MoOCl2* → MoCl2* + O*", "times": "1/2", "values": "as above"}, {"step": "MoOCl2* + O* → MoO2Cl2*", "times": "1/2", "values": "as above"}, {"step": "MoO2Cl2* → MoO2Cl2(g)", "times": "1/2", "values": "as above"}, {"step": "MoCl2* + 2 Cl* → MoCl4*, with no saddle by assumption", "times": "3/4", "note": "Many starts of MoCl4* fell apart as they relaxed on the learned potential PET-MAD, so the simulation lets it split and rejoin with no saddle, beside any path that has one. DFT didn't test that.", "reaction_energy_eV": {"rev-vdW-DF2": 2.3, "r²SCAN+rVV10": 2.51, "optB88-vdW": 2.18, "RPBE": 2.43}}, {"step": "MoCl4* → MoCl4(g)", "times": "3/4", "rev-vdW-DF2": [5.66, 5.66, -41.3, -31.0, -23.8], "r²SCAN+rVV10": [5.83, 5.83, -43.1, -32.5, -25.1], "optB88-vdW": [5.66, 5.66, -41.3, -31.0, -23.8], "RPBE": [3.8, 3.8, -21.5, -14.7, -9.9], "log10_prefactor": 18.7}, {"step": "Mo(s) → Mo*", "times": "1/4", "reaction_energy_eV": {"rev-vdW-DF2": 0.21, "r²SCAN+rVV10": 0.24, "optB88-vdW": 0.19, "RPBE": 0.17}}, {"step": "Mo* + Cl* → MoCl*", "times": "1/4", "rev-vdW-DF2": [-0.15, 0.24, 9.7, 10.1, 10.4], "r²SCAN+rVV10": [-0.15, 0.26, 9.4, 9.9, 10.3], "optB88-vdW": [-0.14, 0.25, 9.5, 10.0, 10.3], "RPBE": [-0.24, 0.27, 9.3, 9.8, 10.2], "bonds_at_the_saddle": "Mo–Cl 3.20 Å", "log10_prefactor": 12.2}, {"step": "MoCl* + Cl* → MoCl2*", "times": "1/4", "rev-vdW-DF2": [0.03, 0.26, 9.4, 9.9, 10.3], "r²SCAN+rVV10": [0.07, 0.3, 9.0, 9.5, 9.9], "optB88-vdW": [0.03, 0.27, 9.3, 9.8, 10.2], "RPBE": [-0.03, 0.3, 9.0, 9.5, 9.9], "bonds_at_the_saddle": "Mo–Cl 3.09 Å", "log10_prefactor": 12.2}]}, "by_thermodynamics": {"about": "Each reactant's most favourable overall reaction by itself or with the film, whatever its rate, among the calculated solids and this network's gases, by rev-vdW-DF2's free energy at 300 °C.", "MoOCl4": {"reaction": "3/2 Mo(s) + MoOCl4(g) → 2 MoCl2(s) + 1/2 MoO2(s)", "electronic energy, and free energy at 200, 300 and 400 °C with each gas at 1 bar, in eV": {"rev-vdW-DF2": [-2.94, -1.76, -1.53, -1.3], "r²SCAN+rVV10": [-3.42, -2.24, -2.01, -1.78], "optB88-vdW": [-3.24, -2.06, -1.83, -1.6], "RPBE": [-1.34, -0.16, 0.08, 0.31]}, "agreement": "The functionals disagree on the sign at 300 °C, where they differ by up to 2.09 eV, or 153% of its mean size."}, "Si2H6": {"reaction": "6 Mo(s) + Si2H6(g) → 2 Mo3Si(s) + 3 H2(g)", "electronic energy, and free energy at 200, 300 and 400 °C with each gas at 1 bar, in eV": {"rev-vdW-DF2": [-2.99, -3.95, -4.12, -4.3], "r²SCAN+rVV10": [-3.22, -4.17, -4.35, -4.53], "optB88-vdW": [-2.51, -3.47, -3.64, -3.82], "RPBE": [-2.61, -3.56, -3.74, -3.92]}, "agreement": "The functionals agree on the sign at 300 °C, where they differ by up to 0.71 eV, or 18% of its mean size."}}, "decomposition_in_the_gas": {"method": "Single points in Gaussian bases in our DFT code, on PBE0-D3(BJ) structures, for the single steps that a search with the learned potential OrbMol-v2 found likeliest. Saddles have transition-state theory's rates, and bonds that break without one a ceiling, from rejoining at every collision. The rates are for 10 Pa of the vapour in 100 Pa of N2, and are forward ones alone, so less is lost where the products rejoin. Surfaces, chains and routes of several steps aren't counted, and can be far faster. Against 5 measured rates of silanes' and aluminium alkyls' eliminations at high pressure, the rates were off by a mean factor of 18.1 in ωB97M-V, 19.8 in PBE0-D3(BJ) and 86.0 in r²SCAN-D4. As free-energy barriers, in ωB97M-V, 8 differences between them of over 0.2 eV (0.68 on average) were 29% off, and 100% had the right sign. So ωB97M-V missed our pass mark (tenfold, with differences under 50% off and 85% right in sign). No transition metal's rate was checked, nor the slowing at low pressure. These rates aren't in the simulation.", "MoOCl4": {"fastest_at_400_°C": "MoOCl4 → MoOCl3 + Cl", "log10 of a ceiling on the calculated channels' forward rate per second at 200, 300 and 400 °C": {"ωB97M-V": [-3.8, -0.9, 1.0], "PBE0-D3(BJ)": [-5.6, -2.3, -0.1], "r²SCAN-D4": [-8.2, -4.3, -1.8], "ωB97M(2)": [-5.7, -2.4, -0.2], "CCSD(T)": [-4.7, -1.6, 0.4]}}, "Si2H6": {"fastest_at_400_°C": "Si2H6 → SiH4 + SiH2", "doubts": ["Some of these results are doubtful; see the notes after them."], "log10 of the calculated channels' forward rate per second at 200, 300 and 400 °C": {"ωB97M-V": [-7.6, -3.8, -1.2], "PBE0-D3(BJ)": [-9.8, -5.4, -2.5], "r²SCAN-D4": [-9.9, -5.5, -2.6], "ωB97M(2)": [-8.0, -4.1, -1.5], "CCSD(T)": [-8.0, -4.1, -1.5]}, "notes_on_the_results": {"doubts": ["This molecule is one of the check's. At 327 °C and high pressure, ωB97M-V's rate for single molecules is 25 times too fast."]}}}}, "simulated_growth": {"about": "Simulated every 25 °C. Growth is the metal's atoms a nm² in the last cycle, and counts from 0.15. It's unlimited, as in chemical vapour deposition, if it's over 30 or if a dose of the precursor by itself still deposits over a quarter as much after 200 to 1,900 s of it, on the shared steps, which lack any traps or routes that this cycle's add. That deposit may then still be changing, by tenfold or more. What one reactant deposits otherwise is named at about that share, and etching is a net loss of the metal. Such rates assume an endless supply of gas. Self-limited growth needn't be saturated, since the cycle may clear the residues that stop a reactant by itself. A window is where growth is self-limited, the metal's share of the deposit is within 9 at.% of the film's, the precursor doesn't go on depositing with its residues, and no foreign solid is named. One is named only if it's favoured at the end of every dose (in unlimited growth, of the precursor's), among the elements and the incomplete set of compounds, nearly all binary, that were calculated. The face also has to hold over one atom a nm² of each of its foreign elements, even if only in whole ligands, so a solid may be favoured within a window too. Of several, the one that gains most for each of its atoms is named, though another may be more stable. Where the cycles swing, and no solid passes that test in all of them, one that passes it in over half of them is named. All four functionals put every checked deposition from a halide, a carbonyl or RuO4 too far uphill, by about half of its enthalpy's mean size, so a lack of growth, or etching, may be false even where they agree.", "doubt": "At 200 °C in optB88-vdW the cycles don't settle, but swing, and their mean is given. Such swings need the model's uniform layer, and may not be real.", "rev-vdW-DF2": {"outcomes": {"50 to 100 °C": "no growth of Mo, with solid SiO2 favoured", "125 to 200 °C": "no growth of Mo, with solid MoSi2 favoured", "225 °C": "self-limited growth, with solid MoSi2 favoured", "250 to 650 °C": "etching"}, "°C": [100, 150, 200, 250, 300, 350, 400], "Mo in a cycle": [0, 0, 0.0077, -0.93, -1.0, -1.6, -7.0], "Mo from the precursor alone": [0, 0, 0, 0, -0.023, -2.9, -9.8], "at_200_°C_where_the_cycles_give_no_growth": {"left_on_each_nm2": {"Si*": 16, "MoCl3*": 3.1, "SiCl*": 0.5, "Mo*": 0.22}, "most_limiting_step": "Cl* + H* → HCl(g), in the dose and purge of Si2H6. Its barrier on the bare face is 2.69 eV. Made ten times faster both ways, it raises the growth a few cycles later from 0.0077 to 0.6, the most of 14 tried that pile up no residue. Over the last 20 of 200 more cycles the mean growth is 0.6 with that haste, and 0.0077 without."}}, "r²SCAN+rVV10": {"outcomes": {"50 to 225 °C": "no growth of Mo, with solid SiO2 favoured", "250 °C": "etching, with solid SiO2 favoured", "275 to 650 °C": "etching"}, "°C": [100, 150, 200, 250, 300, 350, 400], "Mo in a cycle": [0, 0, 0, -0.37, -0.78, -1.0, -2.2], "Mo from the precursor alone": [0, 0, 0, 0, 0, -0.024, -3.1], "where_the_layer_swings_from_cycle_to_cycle_so_that_the_last_ones'_mean_is_given": "225 °C", "at_225_°C_where_the_cycles_give_no_growth": {"left_on_each_nm2": {"Si*": 8.9, "SiCl*": 4.8, "MoO2Cl2*": 3.0, "MoO2Cl*": 0.7}}}, "optB88-vdW": {"outcomes": {"50 to 75 °C": "no growth of Mo, with solid SiO2 favoured", "100 to 175 °C": "no growth of Mo, with solid MoSi2 favoured", "200 to 225 °C": "self-limited growth, with solid MoSi2 favoured", "250 to 650 °C": "etching"}, "°C": [100, 150, 200, 250, 300, 350, 400], "Mo in a cycle": [0, 0, 0.33, -0.84, -0.75, -1.6, -26], "Mo from the precursor alone": [0, 0, 0, 0, -0.074, -2.9, -28], "where_the_layer_swings_from_cycle_to_cycle_so_that_the_last_ones'_mean_is_given": "200 °C", "at_175_°C_where_the_cycles_give_no_growth": {"left_on_each_nm2": {"Si*": 15, "MoCl3*": 3.1, "SiCl*": 0.63, "Mo*": 0.24}, "most_limiting_step": "MoOCl* → MoO* + Cl*, in the dose and purge of MoOCl4. Its barrier on the bare face is 0.34 eV. Made ten times faster both ways, it raises the growth a few cycles later from 0.0037 to 0.019, the most of 12 tried that pile up no residue. Over the last 20 of 200 more cycles the mean growth is 0.02 with that haste, and 0.0037 without."}}, "RPBE": {"outcomes": {"50 to 150 °C": "no growth of Mo, with solid MoSi2 favoured", "175 to 200 °C": "self-limited growth, with solid MoSi2 favoured", "225 to 650 °C": "etching"}, "°C": [100, 150, 200, 250, 300, 350, 400], "Mo in a cycle": [0, 0, 0.63, -6.3, -88, -960, -5000], "Mo from the precursor alone": [0, -0.11, -2.3, -7.5, -95, -990, -5100], "at_150_°C_where_the_cycles_give_no_growth": {"left_on_each_nm2": {"Si*": 16, "MoCl3*": 3.6, "Mo*": 0.33}, "most_limiting_step": "None was confirmed. Making Cl* + H* → HCl(g) ten times faster both ways raises the growth a few cycles later from 0.0026 to 0.0075, the most of 12 tried that pile up no residue, but that gain fades. Over the last 20 of 200 more cycles the mean growth is -7.8e-05 with that haste, and -8.3e-05 without. No other step was followed so long."}}, "rev-vdW-DF2, if every adsorbate crowds every other": {"50 to 300 °C": "no growth of Mo, with solid MoCl2 favoured", "325 °C": "no growth of Mo, with solid MoSi2 favoured", "350 °C": "self-limited growth, with solid MoSi2 favoured", "375 to 650 °C": "etching"}, "rev-vdW-DF2, if a metal atom can join or leave the film with one halogen, as at a kink": {"50 to 75 °C": "no growth of Mo, with solid SiO2 favoured", "100 to 175 °C": "no growth of Mo, with solid MoSi2 favoured", "200 to 225 °C": "self-limited growth, with solid MoSi2 favoured", "250 to 650 °C": "etching"}}, "one_simulated_cycle": {"about": "Cycle 7 of rev-vdW-DF2's simulation at 225 °C, on each nm². Only the largest amounts are given.", "doses": [{"dose": "MoOCl4", "gases_given_off_less_taken_up": {"MoOCl4(g)": -14, "MoO2Cl2(g)": 6.8, "MoCl4(g)": 5.9, "SiCl2(g)": 5.6, "SiCl4(g)": 0.11}, "left_after_its_purge": {"Si*": 6.0, "SiCl*": 4.5, "MoCl3*": 3.0, "Mo*": 0.28, "Cl*": 0.059}}, {"dose": "Si2H6", "gases_given_off_less_taken_up": {"H2(g)": 8.3, "Si2H6(g)": -3.3, "HCl(g)": 2.5, "SiHCl3(g)": 0.65, "SiCl4(g)": 0.15, "SiCl2(g)": 0.014}, "left_after_its_purge": {"Si*": 16, "MoCl3*": 2.2, "Cl*": 1.9, "Mo*": 0.28}}]}, "simulated_window_up_to_400_°C": {"rev-vdW-DF2": "none", "r²SCAN+rVV10": "none", "optB88-vdW": "none", "RPBE": "none", "agreement": "No functional has one.", "rev-vdW-DF2, if every adsorbate crowds every other": "none", "rev-vdW-DF2, if the steps whose tops weren't found have no barrier": "none", "rev-vdW-DF2, if a metal atom can join or leave the film with one halogen, as at a kink": "none", "self-limited growth, without the window's other conditions": {"rev-vdW-DF2": "225 °C", "r²SCAN+rVV10": "none", "optB88-vdW": "200 to 225 °C", "RPBE": "175 to 200 °C"}}}